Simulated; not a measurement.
{"material": "amorphous SiO₂/largely crystalline HfO₂ with an oxide layer of 50% Dy and 50% P", "family": "dipole layers between amorphous silica and largely crystalline hafnia", "design": {"dopant": "Dy", "codopant": "P", "share": 50}, "added_cations_1e14_per_cm2": {"Dy": 3.63, "P": 3.63}, "method": "Learned potentials made this structure. NEP89 quenched the two films, and PET-MAD relaxed them, and then, with every mass set to 25 u, melted the middle of the stack at 5000 K, held it at 3200 K for 4.5 ps, cooled it to 1400 K in 9 ps and then to 100 K, and relaxed it. r²SCAN in our DFT code at 500 eV (PAW, Γ point, dipole correction) then relaxed it for up to 12 steps, towards 0.12 eV/Å. Atoms tagged 0 stayed where the potentials put them, and those tagged 2 moved as one body. The undoped stacks' and crystalline oxides' values were calculated beforehand in our DFT code, with the same PAW files. A threshold shift is the vacuum step of a blank, which is the same stack with a layer of HfO₂, less this stack's. The learned potential is poor for open 4f shells, so it melted Y in place of Dy, and only the DFT relaxation tells the two apart. There Dy is trivalent, with its 4f electrons held in the core, so their levels are left out of the gap. In trials with P alone, no chain of bonds joined the silica to the hafnia in 3 of 16 cells. The shift of such a cell is that of two separate faces with the oxide between them, and not of a bonded gate stack.", "check_against_measurements": "This method missed its check: for six elements, differences between mean shifts were 0.32 V off, where 0.25 was allowed and predicting no change gives 0.44. That supports a large change's direction, and not its size. The other quantities are unchecked. Measured with Dy alone, in other stacks: about −0.25 V from a 1 nm cap, of which an unknown share reached the interface (Van Elshocht et al., Journal of Vacuum Science and Technology B 27, 209, 2009). No measured shift was compared for P.", "limits": "There is no silicon channel, gate metal or fixed charge, and the layer was put at the interface by hand. The potentials have no explicit long-range electrostatics. PET-MAD's energies favour large dipoles more than r²SCAN's do, so it probably exaggerates differences between layers. The slab's free faces can set its gap. The melt's height is fixed by an assumed volume for each oxide, which the added thickness mostly repeats.", "note": "This is one small glass. Its step scatters from glass to glass by 0.6 to 1.2 V, depending on the layer, so only the mean of many is a prediction. A state's shares are as our DFT code divides it among the atoms, and another division would give other shares.", "caution": "Some of these results are doubtful; see the notes after them.", "zero_of_the_shifts": "The blank only adds HfO₂ to HfO₂, which should shift nothing, yet its vacuum step lies 0.26 ± 0.05 V from that of the stack with no layer, for an unknown cause. So the zero of these shifts is unsure by about that much, and those from the blank were mostly more negative than the measured ones. This layer's mean shift is negative from the blank and positive from the stack with no layer, so the calculation doesn't show which way it moves a threshold.", "threshold_shift_of_all_cells_V": {"mean": -0.204, "standard_error": 0.08, "cells": 128, "mean_from_the_stack_with_no_layer": 0.061}, "r2SCAN": {"vacuum_step_hafnia_less_silica_eV": -0.389, "slab_gap_eV": 4.209, "highest_filled_state_shares": {"O": 0.95, "Si": 0.0, "Hf": 0.05, "P": 0.0, "Dy": 0.0}, "lowest_empty_state_shares": {"O": 0.4, "Si": 0.0, "Hf": 0.57, "P": 0.0, "Dy": 0.03}, "threshold_shift_V": -1.0, "largest_force_left_eV_per_angstrom": 0.104, "dopants": {"Dy": {"effective_coordination_number": 5.37, "oxygen_bond_angstrom": 2.261, "share_of_its_oxygens_on_Si": 0.27, "share_of_its_oxygens_on_Hf": 0.5}, "P": {"effective_coordination_number": 3.97, "oxygen_bond_angstrom": 1.538, "share_of_its_oxygens_on_Si": 0.06, "share_of_its_oxygens_on_Hf": 0.62}}, "Si_O_Si_bridges": 46, "oxygens_on_one_Si": 4, "O_O_bonds": 0}, "structure_from_the_learned_potentials": {"cell_angstrom": [10.5, 10.5, 30.0], "elements": "O O O Si O O Si Si O O O O O O Si O O Si Si O O O Si O O Si Si Si Si O O O Si Si O O O O O O O O O Si O Si O O O O O O Si Si Si O Si O Si O Si O O Si O Si Si O O O O O O O Hf O O O Hf O O O Hf O O O O Hf Hf Hf O Hf Hf Hf O Hf Hf O Hf O Hf Hf O O O Hf Hf O O O O O Hf O O O Hf O O O Hf Hf O Hf O Hf Hf O O O O O O O O O Hf O O O O O O O O O O P Dy O O Dy P O O O O O O P P O Dy Dy O O O O", "tags": "001010111011001110000110000011110101011110001100110011000111111100001100212122211211121222112121112111212212211112122212222121111112221122221212111111111111111111111111", "positions_angstrom": [[1.993, 1.491, 9.063], [4.124, 2.274, 7.666], [2.338, 8.164, 13.778], [9.264, 4.665, 6.141], [9.028, 8.692, 10.227], [5.684, 2.677, 5.634], [5.077, 0.024, 9.626], [3.564, 3.942, 11.452], [8.242, 0.502, 10.686], [8.797, 4.752, 7.696], [7.334, 8.687, 12.536], [0.78, 5.699, 9.824], [2.145, 7.383, 8.126], [10.11, 0.345, 8.818], [6.312, 5.35, 10.813], [9.918, 9.067, 12.683], [3.439, 3.568, 9.895], [0.971, 0.713, 8.055], [4.201, 2.12, 6.06], [4.209, 0.537, 5.698], [8.827, 8.846, 6.151], [3.591, 2.549, 12.303], [8.77, 10.12, 9.422], [0.707, 1.694, 6.772], [6.186, 9.282, 6.13], [2.077, 8.446, 6.893], [9.853, 7.606, 6.461], [4.667, 9.713, 6.519], [4.171, 1.028, 12.166], [4.786, 8.396, 12.777], [7.789, 5.179, 11.488], [6.605, 4.686, 9.328], [0.854, 7.152, 9.09], [8.692, 3.852, 11.382], [7.365, 2.613, 7.765], [5.039, 4.636, 11.561], [4.688, 10.034, 8.107], [3.863, 0.408, 10.675], [0.046, 6.743, 12.035], [0.957, 8.288, 10.274], [3.552, 0.099, 13.332], [10.065, 7.369, 8.087], [2.804, 2.816, 5.487], [7.881, 3.848, 8.683], [6.042, 1.375, 9.823], [6.977, 1.369, 11.184], [1.689, 9.894, 7.498], [1.978, 3.761, 7.764], [10.212, 4.153, 11.857], [6.027, 6.92, 10.922], [3.549, 8.567, 6.218], [7.71, 10.076, 8.154], [3.663, 9.017, 13.797], [0.748, 5.355, 11.426], [2.926, 2.761, 8.633], [8.186, 3.61, 5.468], [1.425, 3.113, 6.379], [5.857, 9.343, 10.425], [8.437, 9.439, 13.478], [8.246, 0.488, 13.699], [5.994, 8.338, 11.7], [7.722, 2.646, 11.991], [5.837, 1.069, 12.346], [10.189, 8.224, 11.307], [9.304, 6.249, 5.725], [7.235, 2.443, 6.143], [7.643, 9.903, 6.544], [7.726, 0.898, 5.852], [8.832, 3.316, 9.857], [2.26, 4.881, 11.868], [0.268, 4.088, 5.808], [0.856, 7.983, 5.91], [8.334, 4.718, 24.479], [5.63, 9.801, 19.589], [1.79, 2.965, 24.103], [0.262, 2.951, 19.691], [8.332, 1.219, 24.475], [0.319, 9.967, 22.718], [9.705, 8.216, 23.004], [3.452, 3.71, 15.971], [7.042, 4.234, 19.87], [0.317, 2.968, 22.716], [4.165, 1.996, 16.544], [0.807, 9.808, 15.487], [9.331, 4.829, 20.954], [3.042, 9.973, 22.52], [1.826, 8.808, 20.42], [1.791, 9.966, 24.105], [1.791, 6.465, 24.099], [7.042, 6.466, 24.107], [7.338, 6.695, 18.7], [5.486, 2.836, 20.019], [4.457, 8.218, 23.002], [3.482, 10.112, 20.246], [3.085, 8.218, 24.471], [7.516, 10.082, 20.439], [5.542, 7.792, 19.354], [7.085, 1.58, 20.423], [7.038, 2.966, 24.104], [9.687, 8.215, 20.834], [3.572, 5.068, 17.399], [2.164, 3.238, 20.439], [0.642, 1.217, 24.531], [7.567, 4.558, 14.033], [3.085, 4.716, 24.47], [9.705, 1.216, 23.004], [0.282, 10.009, 19.874], [5.894, 8.22, 24.532], [5.567, 2.965, 22.714], [3.965, 6.396, 19.092], [9.52, 0.886, 20.817], [4.849, 1.996, 18.365], [8.778, 2.923, 20.287], [3.044, 6.468, 22.516], [6.978, 7.995, 20.784], [5.57, 6.468, 22.717], [4.452, 1.216, 23.004], [0.644, 4.719, 24.529], [1.224, 5.438, 16.941], [8.293, 9.967, 22.521], [7.04, 9.966, 24.104], [9.703, 4.717, 23.004], [8.335, 8.216, 24.477], [7.451, 4.722, 17.863], [0.644, 8.214, 24.53], [2.5, 6.8, 20.427], [8.524, 6.633, 20.44], [4.179, 8.164, 20.896], [3.665, 6.952, 16.432], [1.863, 0.846, 20.144], [4.248, 4.187, 20.802], [8.292, 6.466, 22.521], [0.319, 6.466, 22.71], [5.893, 4.716, 24.529], [4.34, 1.312, 20.946], [1.118, 7.025, 18.876], [4.456, 4.716, 23.0], [5.891, 1.216, 24.53], [3.038, 2.962, 22.517], [3.084, 1.218, 24.48], [0.68, 10.222, 17.936], [8.289, 2.97, 22.52], [1.656, 5.059, 20.812], [5.571, 9.968, 22.711], [3.66, 8.997, 17.972], [5.78, 8.168, 17.165], [5.528, 4.558, 17.561], [1.074, 0.335, 16.558], [7.433, 2.317, 14.438], [0.263, 1.619, 16.363], [8.753, 3.904, 16.019], [0.369, 7.851, 14.593], [0.339, 6.412, 17.745], [8.562, 3.041, 18.298], [5.735, 1.755, 15.443], [8.646, 8.657, 14.883], [4.256, 9.134, 15.393], [9.735, 5.838, 14.596], [8.55, 9.574, 18.826], [4.269, 8.325, 16.739], [8.48, 5.166, 15.091], [2.565, 3.682, 18.525], [0.187, 3.397, 17.585], [8.091, 8.227, 16.978], [9.646, 5.596, 18.331], [7.717, 6.085, 16.117], [2.573, 0.739, 16.576], [10.26, 7.516, 16.844]]}, "structure_after_r2SCAN": {"cell_angstrom": [10.5, 10.5, 30.0], "elements": "O O O Si O O Si Si O O O O O O Si O O Si Si O O O Si O O Si Si Si Si O O O Si Si O O O O O O O O O Si O Si O O O O O O Si Si Si O Si O Si O Si O O Si O Si Si O O O O O O O Hf O O O Hf O O O Hf O O O O Hf Hf Hf O Hf Hf Hf O Hf Hf O Hf O Hf Hf O O O Hf Hf O O O O O Hf O O O Hf O O O Hf Hf O Hf O Hf Hf O O O O O O O O O Hf O O O O O O O O O O P Dy O O Dy P O O O O O O P P O Dy Dy O O O O", "tags": "001010111011001110000110000011110101011110001100110011000111111100001100212122211211121222112121112111212212211112122212222121111112221122221212111111111111111111111111", "positions_angstrom": [[1.993, 1.491, 9.063], [4.124, 2.274, 7.666], [2.424, 8.017, 13.547], [9.264, 4.665, 6.141], [9.052, 8.668, 10.183], [5.684, 2.677, 5.634], [5.095, 0.012, 9.617], [3.569, 3.913, 11.451], [8.244, 0.479, 10.666], [8.797, 4.752, 7.696], [7.439, 8.562, 12.433], [0.783, 5.692, 9.804], [2.145, 7.383, 8.126], [10.11, 0.345, 8.818], [6.288, 5.335, 10.759], [10.01, 9.068, 12.615], [3.45, 3.559, 9.889], [0.971, 0.713, 8.055], [4.201, 2.12, 6.06], [4.209, 0.537, 5.698], [8.827, 8.846, 6.151], [3.614, 2.507, 12.276], [8.777, 10.106, 9.41], [0.707, 1.694, 6.772], [6.186, 9.282, 6.13], [2.077, 8.446, 6.893], [9.853, 7.606, 6.461], [4.667, 9.713, 6.519], [4.184, 0.982, 12.154], [4.882, 8.397, 12.697], [7.77, 5.187, 11.413], [6.574, 4.661, 9.282], [0.854, 7.152, 9.09], [8.661, 3.848, 11.395], [7.365, 2.613, 7.765], [5.035, 4.629, 11.544], [4.688, 10.034, 8.107], [3.878, 0.36, 10.659], [0.051, 6.728, 11.988], [0.99, 8.291, 10.252], [3.557, 0.035, 13.298], [10.065, 7.369, 8.087], [2.804, 2.816, 5.487], [7.881, 3.848, 8.683], [6.04, 1.372, 9.796], [6.975, 1.338, 11.15], [1.689, 9.894, 7.498], [1.978, 3.761, 7.764], [10.196, 4.137, 11.827], [6.007, 6.905, 10.811], [3.549, 8.567, 6.218], [7.71, 10.076, 8.154], [3.699, 8.93, 13.686], [0.744, 5.319, 11.401], [2.926, 2.761, 8.633], [8.186, 3.61, 5.468], [1.425, 3.113, 6.379], [5.93, 9.344, 10.372], [8.516, 9.329, 13.396], [8.291, 0.37, 13.605], [6.063, 8.305, 11.617], [7.707, 2.608, 11.948], [5.85, 1.017, 12.314], [10.217, 8.214, 11.259], [9.304, 6.249, 5.725], [7.235, 2.443, 6.143], [7.643, 9.903, 6.544], [7.726, 0.898, 5.852], [8.822, 3.323, 9.858], [2.249, 4.835, 11.848], [0.268, 4.088, 5.808], [0.856, 7.983, 5.91], [8.488, 4.31, 24.211], [5.798, 9.414, 19.346], [1.944, 2.557, 23.835], [0.446, 2.553, 19.395], [8.486, 0.811, 24.207], [0.472, 9.558, 22.45], [9.859, 7.807, 22.736], [3.561, 3.479, 15.667], [7.183, 3.903, 19.589], [0.47, 2.559, 22.448], [4.245, 1.812, 16.408], [1.053, 9.553, 15.297], [9.492, 4.418, 20.682], [3.195, 9.565, 22.252], [1.985, 8.41, 20.186], [1.945, 9.558, 23.838], [1.945, 6.057, 23.831], [7.195, 6.058, 23.839], [7.473, 6.356, 18.438], [5.687, 2.469, 19.893], [4.611, 7.81, 22.734], [3.637, 9.709, 19.979], [3.239, 7.81, 24.204], [7.656, 9.694, 20.218], [5.711, 7.404, 19.134], [7.282, 1.196, 20.185], [7.192, 2.557, 23.836], [9.85, 7.786, 20.562], [3.686, 4.831, 17.085], [2.351, 2.862, 20.128], [0.796, 0.809, 24.264], [7.769, 4.368, 13.799], [3.239, 4.307, 24.202], [9.858, 0.808, 22.736], [0.449, 9.627, 19.666], [6.048, 7.812, 24.264], [5.721, 2.557, 22.446], [4.132, 6.029, 18.827], [9.7, 0.505, 20.57], [5.075, 1.825, 18.173], [8.972, 2.533, 19.999], [3.197, 6.06, 22.248], [7.135, 7.599, 20.556], [5.723, 6.06, 22.449], [4.606, 0.807, 22.736], [0.798, 4.311, 24.261], [1.306, 5.135, 16.615], [8.446, 9.558, 22.253], [7.194, 9.558, 23.836], [9.857, 4.308, 22.736], [8.489, 7.808, 24.209], [7.557, 4.41, 17.595], [0.798, 7.805, 24.262], [2.664, 6.41, 20.174], [8.677, 6.221, 20.178], [4.34, 7.762, 20.639], [3.687, 6.762, 16.205], [2.037, 0.448, 19.877], [4.405, 3.844, 20.571], [8.445, 6.058, 22.253], [0.473, 6.058, 22.442], [6.047, 4.308, 24.261], [4.502, 0.914, 20.678], [1.362, 6.662, 18.563], [4.61, 4.308, 22.732], [6.045, 0.808, 24.262], [3.192, 2.554, 22.249], [3.238, 0.81, 24.212], [0.742, 9.909, 17.722], [8.443, 2.562, 22.252], [1.804, 4.664, 20.507], [5.725, 9.559, 22.443], [3.734, 8.747, 17.817], [5.842, 7.885, 16.946], [5.67, 4.365, 17.125], [1.181, 0.077, 16.394], [7.482, 2.159, 14.357], [0.308, 1.303, 16.139], [8.888, 3.671, 15.796], [0.479, 7.659, 14.416], [0.482, 6.111, 17.48], [8.718, 2.719, 18.03], [5.782, 1.503, 15.292], [8.767, 8.497, 14.754], [4.29, 8.982, 15.274], [9.925, 5.605, 14.407], [8.674, 9.197, 18.608], [4.331, 8.101, 16.565], [8.66, 4.953, 14.881], [2.727, 3.356, 18.196], [0.329, 3.108, 17.318], [8.188, 7.961, 16.802], [9.804, 5.311, 18.119], [7.886, 5.855, 15.89], [2.647, 0.567, 16.522], [10.374, 7.247, 16.641]]}, "notes_on_the_results": {"known_limit": "Where our DFT code holds a lanthanide's 4f shell in the core, it uses pslibrary's PAW files with an added f projector. That projector was set by agreement with VASP, so a repeat in VASP isn't wholly independent. "}, "run_times": ["melt and quench of 2 cells with the learned potential PET-MAD, 64 runs (168 atoms): 2,572 to 6,268 s each on 4 vCPUs (AMD EPYC, Intel Xeon).", "r²SCAN relaxation in our DFT code, 128 runs (168 atoms): 143 to 1,090 s each on 16 vCPUs (AMD EPYC, Intel Xeon).", "HSE06 single point in our DFT code, 4 runs (168 atoms): 658 to 1,428 s each on 16 vCPUs (AMD EPYC, Intel Xeon)."]}